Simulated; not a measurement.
{"formula": "Sc6MgHf", "space_group": "P4/mmm", "property": "plasma frequency and Fermi velocity", "method": {"name": "r²SCAN", "program": "The DFT code and BoltzTraP2 26.3.1", "known_error": "In our tests on 28 metals, its plasma frequencies missed the measured ones by 13% in the median and were mostly too high, most of all in the magnets Fe and FeSn, at 1.7 and 2.6 times the measured."}, "notes": ["BoltzTraP2 interpolated the bands from 360 irreducible k-points. The sums over the Fermi surface are at 300 K, without spin–orbit coupling. The plasma frequency is Drude's, unscreened. All electrons are taken to have one mean free path λ, which isn't calculated. Correlations that make electrons heavier are left out.", "These are the figures of the magnetic order that is given, and can change much with that order."], "caution": "The crystal's structure or ground state is in some doubt; see the notes after the results.", "structure": {"cell": {"a": 4.613, "c": 9.113}, "sites": [["Sc", "1a", 0, 0, 0], ["Sc", "1b", 0, 0, 0.5], ["Sc", "4i", 0, 0.5, 0.258], ["Mg", "1c", 0.5, 0.5, 0], ["Hf", "1d", 0.5, 0.5, 0.5]], "relaxed_in": "r²SCAN", "starting_structure": "a calculated one from the Alexandria database"}, "values": {"plasma_frequency_eV": 1.67, "rms_fermi_velocity_1e5_m_per_s": 1.63, "resistivity_times_mean_free_path_1e-16_ohm_m2": 32.1, "lowest_plasma_frequency_eV": 1.41, "highest_plasma_frequency_eV": 1.79, "resistivity_times_mean_free_path_along_best_axis_1e-16_ohm_m2": 28.3, "resistivity_times_mean_free_path_along_worst_axis_1e-16_ohm_m2": 44.0, "spin_polarisation_of_current_percent": -2}, "ground_state": {"method": "r²SCAN", "program": "dft", "energy_above_hull_meV_per_atom": 75, "magnetic_order": "ferromagnetic", "kind_of_order_is_decided_in_this_method": false}, "notes_on_the_results": {"notes": ["The plasma frequency is 1.79 eV in the ab plane and 1.41 along c, with a root mean square of 1.67.", "The resistivity times λ is 28.3 × 10⁻¹⁶ Ω m² in the ab plane and 44.0 along c, with a harmonic mean of 32.1.", "The mean plasma frequency is 1.17 eV for the majority spin and 1.20 eV for the minority spin, which add in squares. In these sums the two spins have 0.55 and 0.43 states per eV and atom, with root-mean-square velocities of 1.53 and 1.76 × 10⁵ m/s. With one relaxation time, the current's spin polarisation is 2%, in favour of the minority spin.", "The remaining notes are on the crystal's structure and ground state.", "The magnetic order is undecided, since no other order was obtained on this structure. DFT often gives a metal weak moments that the real one lacks, so this one's may not be real.", "A distortion to a lower symmetry shifts atoms by up to 0.03 Å, which is averaged out in the structure that is given."]}, "run_times": {"this_property": ["r²SCAN single point with band energies, 7 runs (16 atoms, 256 k-points, spin-polarised): from 52 s (bands at 30 k-points) to 1.7 min (bands at 320 k-points) on 16 vCPUs (AMD EPYC), summing to 9.3 min.", "BoltzTraP2, band interpolation and Boltzmann transport, 4 runs (16 atoms): from 4 s (30 bands, 72 irreducible k-points) to 7 s (30 bands, 360 irreducible k-points) on 4 vCPUs (AMD EPYC), summing to 23 s.", "Together these used 2.5 vCPU-hours."]}}